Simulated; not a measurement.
{"series": "β-Hydride elimination from tBu in M(tBu)(NMe2)3, in the gas", "what_changes": "the central atom, M", "about": "These values are gathered from the members' own records, and the series may have further members that aren't given here. A pair of members is compared in the methods that have both. The methods disagree on it if two put it in opposite orders, each by more than any stated margin, and it's otherwise too close to tell if one is within that margin. Signs are counted likewise. A percentage is null where the mean size is within the margin. Agreement between methods doesn't show that they're right.", "quantities": [{"quantity": "the reaction's enthalpy at 298 K, in kJ/mol", "methods_and_checks": ["Single points, in Gaussian bases, on PBE0-D3(BJ) structures, with shared vibrational and spin–orbit terms. CCSD(T) is in a triple-zeta basis, with MP2's correction to quadruple zeta. A member may never have been made. The check that follows covers only the members that are marked as within it. On 16 measured enthalpies of reductive elimination (of H2, CH4, SiH4 or a halogen, mostly from groups 13 and 14), ωB97M-V is off by a mean of 11 kJ/mol (3.7%), and passes the marks that were set beforehand."], "members": [{"member": "Ti(tBu)(NMe2)3", "ωB97M-V": 89.2, "PBE0-D3(BJ)": 101.5, "r²SCAN-D4": 93.3, "ωB97M(2)": 93.1, "CCSD(T)": 95.7}, {"member": "Zr(tBu)(NMe2)3", "ωB97M-V": 86.1, "PBE0-D3(BJ)": 98.4, "r²SCAN-D4": 89.6, "ωB97M(2)": 88.6, "CCSD(T)": 89.4}, {"member": "Hf(tBu)(NMe2)3", "ωB97M-V": 86.6, "PBE0-D3(BJ)": 96.2, "r²SCAN-D4": 87.3, "ωB97M(2)": 91.0, "CCSD(T)": 88.3}, {"member": "Si(tBu)(NMe2)3", "ωB97M-V": 93.7, "PBE0-D3(BJ)": 96.4, "r²SCAN-D4": 87.0, "ωB97M(2)": 91.5, "CCSD(T)": 89.7}, {"member": "Sn(tBu)(NMe2)3", "ωB97M-V": 88.9, "PBE0-D3(BJ)": 95.9, "r²SCAN-D4": 86.5, "ωB97M(2)": 91.6, "CCSD(T)": 92.3}], "agreement": {"margin": 4.0, "all methods": {"on_each_member's_sign": {"agree": 5, "disagree": 0}, "on_each_pair's_order": {"agree": 0, "disagree": 1, "too_close_to_tell": 9}}, "PBE0-D3(BJ) against ωB97M-V": {"on_each_member's_sign": {"agree": 5, "disagree": 0}, "on_each_pair's_order": {"agree": 0, "disagree": 1, "too_close_to_tell": 9}, "mean_difference": 8.78, "mean_absolute_difference_as_percent_of_the_mean_size": 9.9, "mean_absolute_difference_in_changes_between_members_as_percent_of_their_mean_size": null}, "r²SCAN-D4 against ωB97M-V": {"on_each_member's_sign": {"agree": 5, "disagree": 0}, "on_each_pair's_order": {"agree": 0, "disagree": 1, "too_close_to_tell": 9}, "mean_difference": -0.16, "mean_absolute_difference_as_percent_of_the_mean_size": 3.9, "mean_absolute_difference_in_changes_between_members_as_percent_of_their_mean_size": null}, "ωB97M(2) against ωB97M-V": {"on_each_member's_sign": {"agree": 5, "disagree": 0}, "on_each_pair's_order": {"agree": 0, "disagree": 0, "too_close_to_tell": 10}, "mean_difference": 2.26, "mean_absolute_difference_as_percent_of_the_mean_size": 3.5, "mean_absolute_difference_in_changes_between_members_as_percent_of_their_mean_size": null}, "CCSD(T) against ωB97M-V": {"on_each_member's_sign": {"agree": 5, "disagree": 0}, "on_each_pair's_order": {"agree": 0, "disagree": 1, "too_close_to_tell": 9}, "mean_difference": 2.18, "mean_absolute_difference_as_percent_of_the_mean_size": 4.3, "mean_absolute_difference_in_changes_between_members_as_percent_of_their_mean_size": null}}}, {"quantity": "the saddle point's enthalpy over the separate reactants at 298 K, in kJ/mol", "methods_and_checks": ["Single points, in Gaussian bases, on PBE0-D3(BJ) structures, with shared vibrational and spin–orbit terms. CCSD(T) is in a triple-zeta basis, with MP2's correction to quadruple zeta. A member may never have been made. The check that follows covers only the members that are marked as within it. A check on 9 measured activation energies (of β-hydride elimination from alkyls of B, Al and Ga, and of the decay of SiH4, Si2H6 and GeH4) missed its marks, as only 5 gave a saddle in PBE0. With ωB97M-V added for such saddles, 9 of the same cases give one, and ωB97M-V is off by a mean of 10 kJ/mol (6.3%), and most on Si2H6, whose saddle lies under its products. Its changes between like molecules are 83% off, and too few are clear for a verdict."], "members": [{"member": "Ti(tBu)(NMe2)3", "ωB97M-V": 153.5, "PBE0-D3(BJ)": 150.9, "r²SCAN-D4": 143.7, "ωB97M(2)": 153.1, "CCSD(T)": 153.1}, {"member": "Zr(tBu)(NMe2)3", "ωB97M-V": 127.9, "PBE0-D3(BJ)": 125.9, "r²SCAN-D4": 119.2, "ωB97M(2)": 131.2, "CCSD(T)": 131.0}, {"member": "Hf(tBu)(NMe2)3", "ωB97M-V": 141.7, "PBE0-D3(BJ)": 138.7, "r²SCAN-D4": 129.7, "ωB97M(2)": 142.6, "CCSD(T)": 144.2}, {"member": "Si(tBu)(NMe2)3", "ωB97M-V": 359.0, "PBE0-D3(BJ)": 345.7, "r²SCAN-D4": 334.9, "ωB97M(2)": 361.6, "CCSD(T)": 360.0}, {"member": "Sn(tBu)(NMe2)3", "ωB97M-V": 306.7, "PBE0-D3(BJ)": 295.1, "r²SCAN-D4": 279.3, "ωB97M(2)": 308.8, "CCSD(T)": 307.8}], "agreement": {"margin": 4.0, "all methods": {"on_each_member's_sign": {"agree": 5, "disagree": 0}, "on_each_pair's_order": {"agree": 10, "disagree": 0}}, "PBE0-D3(BJ) against ωB97M-V": {"on_each_member's_sign": {"agree": 5, "disagree": 0}, "on_each_pair's_order": {"agree": 10, "disagree": 0}, "mean_difference": -6.5, "mean_absolute_difference_as_percent_of_the_mean_size": 3.0, "mean_absolute_difference_in_changes_between_members_as_percent_of_their_mean_size": 5.0}, "r²SCAN-D4 against ωB97M-V": {"on_each_member's_sign": {"agree": 5, "disagree": 0}, "on_each_pair's_order": {"agree": 10, "disagree": 0}, "mean_difference": -16.4, "mean_absolute_difference_as_percent_of_the_mean_size": 7.5, "mean_absolute_difference_in_changes_between_members_as_percent_of_their_mean_size": 8.2}, "ωB97M(2) against ωB97M-V": {"on_each_member's_sign": {"agree": 5, "disagree": 0}, "on_each_pair's_order": {"agree": 10, "disagree": 0}, "mean_difference": 1.7, "mean_absolute_difference_as_percent_of_the_mean_size": 0.9, "mean_absolute_difference_in_changes_between_members_as_percent_of_their_mean_size": 1.5}, "CCSD(T) against ωB97M-V": {"on_each_member's_sign": {"agree": 5, "disagree": 0}, "on_each_pair's_order": {"agree": 10, "disagree": 0}, "mean_difference": 1.46, "mean_absolute_difference_as_percent_of_the_mean_size": 0.7, "mean_absolute_difference_in_changes_between_members_as_percent_of_their_mean_size": 1.4}}}]}